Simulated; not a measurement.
{"formula": "C17H18BrO2P", "space_group": "P-1", "property": "effective masses", "method": {"name": "r²SCAN+rVV10 without spin–orbit coupling or phonons, as the bare bands' conductivity masses, averaged over each edge's carriers at 300 K", "program": "The DFT code and BoltzTraP2 26.3.1"}, "notes": ["A carrier's mass is the harmonic mean over directions.", "The distance to the next band is the least at one k-point, among the states within 0.1 eV of the edge.", "A density-of-states mass gives the effective density of states at 300 K, and can lie under the conductivity mass where a band isn't parabolic.", "Values are capped at 50 mₑ. A heavier mass is only rough, and the interpolation's noise can make it far too light.", "Coordinates of k are in the reciprocal axes of the conventional cell.", "The remaining notes are on the crystal's structure and ground state.", "In a crystal of molecules, the gap in r²SCAN+rVV10 was typically 35 to 45% narrower than by G₀W₀ in our tests."], "values": {"electron_mass_mₑ": 4.4, "electron_masses_by_direction_mₑ": {"at 18° from [111]": 2.9, "at 4° from [1−10]": 5.4, "at 22° from [110]": 6.6}, "electron_density_of_states_mass_mₑ": 4.8, "effective_density_of_conduction_states_at_300_K_per_cm3": 2.6e+20, "conduction_bottom_at": "zone-boundary point k = (0, 0.5, 0)", "distance_to_the_next_conduction_band_eV": 0.02, "hole_mass_mₑ": 14, "hole_masses_by_direction_mₑ": {"at 12° from c": 7.7, "at 9° from the normal to the bc plane": 15, "at 18° from b": "over 50"}, "hole_density_of_states_mass_mₑ": 8.5, "effective_density_of_valence_states_at_300_K_per_cm3": 6.2e+20, "valence_top_at": "zone-boundary point k = (0.5, 0, −0.5)", "distance_to_the_next_valence_band_eV": 0.0}, "structure": {"cell": {"a": 8.233, "b": 8.173, "c": 11.436, "alpha": 95.92, "beta": 91.09, "gamma": 99.8}, "sites": [["C", "2i", 0.0052, 0.0669, 0.341], ["C", "2i", 0.0535, 0.9722, 0.14], ["C", "2i", 0.0816, 0.1558, 0.8606], ["C", "2i", 0.0972, 0.0846, 0.2406], ["C", "2i", 0.1304, 0.0606, 0.6598], ["C", "2i", 0.1675, 0.6554, 0.4342], ["C", "2i", 0.1742, 0.1717, 0.7605], ["C", "2i", 0.1723, 0.6324, 0.8917], ["C", "2i", 0.1874, 0.5403, 0.3397], ["C", "2i", 0.2212, 0.6337, 0.5466], ["C", "2i", 0.2594, 0.4016, 0.3581], ["C", "2i", 0.2948, 0.4971, 0.5652], ["C", "2i", 0.3134, 0.3806, 0.4713], ["C", "2i", 0.3595, 0.6837, 0.9039], ["C", "2i", 0.4111, 0.7638, 0.0293], ["C", "2i", 0.4123, 0.8132, 0.8197], ["C", "2i", 0.4504, 0.1607, 0.2408], ["H", "2i", 0.0383, 0.1539, 0.4193], ["H", "2i", 0.1178, 0.2405, 0.9397], ["H", "2i", 0.1239, 0.9872, 0.0615], ["H", "2i", 0.1108, 0.7621, 0.419], ["H", "2i", 0.1101, 0.7396, 0.9094], ["H", "2i", 0.1331, 0.5427, 0.9542], ["H", "2i", 0.1353, 0.5732, 0.8029], ["H", "2i", 0.148, 0.5576, 0.2514], ["H", "2i", 0.2033, 0.0708, 0.5821], ["H", "2i", 0.2071, 0.7243, 0.6202], ["H", "2i", 0.2812, 0.27, 0.7632], ["H", "2i", 0.3404, 0.4836, 0.6527], ["H", "2i", 0.3238, 0.8963, 0.8093], ["H", "2i", 0.3732, 0.2757, 0.4859], ["H", "2i", 0.3558, 0.6813, 0.0924], ["H", "2i", 0.3703, 0.884, 0.0468], ["H", "2i", 0.4548, 0.2163, 0.9586], ["H", "2i", 0.4575, 0.4393, 0.103], ["P", "2i", 0.2664, 0.2543, 0.2309], ["O", "2i", 0.2546, 0.3306, 0.1182], ["O", "2i", 0.424, 0.5347, 0.8775], ["Br", "2i", 0.4305, 0.9882, 0.3452]], "relaxed_in": "r²SCAN+rVV10", "starting_structure": "a measured one from the Crystallography Open Database"}, "ground_state": {"method": "r²SCAN+rVV10", "program": "dft", "energy_above_hull_meV_per_atom": 186, "magnetic_order": "none"}, "notes_on_the_results": {"notes": ["Holes, whose edge lies at the zone-boundary point k = (0.5, 0, −0.5): 7.71 mₑ at 12° from c, 15.2 at 9° from the normal to the bc plane and 52 at 18° from b, with a harmonic mean of 14.0. Their density-of-states mass, with all bands and valleys, is 8.48 mₑ. At the edge's own wavevector, the next band lies 0.12 eV lower. Among the states within 0.1 eV of the edge, that vertical distance falls to zero."], "on_the_method": {"known_error": "We have no test on crystals of molecules or on bands as narrow as its electrons' and holes', whose masses depend strongly on the functional, and whose real carriers often hop as small polarons."}}, "run_times": {"this_property": ["r²SCAN+rVV10 single point with band energies, 6 runs (78 atoms, 12 k-points): from 4 s (bands at 1 k-point) to 2.5 min (bands at 320 k-points) on 16 vCPUs, summing to 6.6 min.", "BoltzTraP2, band interpolation and Boltzmann transport (78 atoms, 13 bands, 422 irreducible k-points): 4 s on 4 vCPUs (AMD EPYC).", "Together these used 1.8 vCPU-hours."]}}